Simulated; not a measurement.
{"formula": "AgSBr3", "space_group": "P-1", "property": "magnetic ground state among collinear orders", "method": {"name": "r²SCAN+rVV10", "program": "dft", "known_error": "On oxides and halides that come out as metals without a U in our tests, it told rightly whether a magnet has a net moment or is an antiferromagnet in 25 of 44, and gave moments to 32 of 38 that have no magnetic order. Its competing phases and elements may have used any of our builds. Put on one zero, their energies agreed within 0.13 meV per atom in nine of ten, but about one magnetic run in fifty ended in another state."}, "notes": ["The moments are spins alone, and a site's is that within a sphere whose radius is about 0.4 of its atom's shortest bond.", "A label such as Br1 counts that element's sites, in the structure's order.", "The polarisation is averaged over about 0.1 eV.", "Without a U, r²SCAN+rVV10 can turn an insulating oxide or halide with moments into a metal.", "r²SCAN+rVV10 can give a metal moments that are too large, or that the real one lacks, and can choose the wrong order."], "caution": "Some of these results are doubtful; see the notes after them.", "values": {"magnetic_order": "ferromagnetic", "kind_of_order_is_decided_in_this_method": false, "net_moment_μB_per_formula_unit": 0.32, "magnetisation_T": 0.027, "site_moments_μB": {"Ag": -0.03, "S": 0.17, "Br1": -0.03}, "spin_polarisation_at_fermi_level_percent": 0, "list_of_orders": [{"order": "parallel spins", "energy_meV_per_magnetic_atom": 0}, {"order": "spins opposed in none of the S–S pairs at 3.60 Å, none at 5.02 Å and all at 11.11 Å", "energy_meV_per_magnetic_atom": 2.8}, {"order": "spins opposed in all of the S–S pairs at 3.60 Å, none at 5.02 Å and none at 11.11 Å", "energy_meV_per_magnetic_atom": 3.2}, {"order": "spins opposed in all of the S–S pairs at 3.60 Å, none at 5.02 Å and all at 11.11 Å", "energy_meV_per_magnetic_atom": 3.9}]}, "structure": {"cell": {"a": 3.998, "b": 5.438, "c": 12.707, "alpha": 93.06, "beta": 92.5, "gamma": 93.59}, "sites": [["Ag", "2i", 0.2017, 0.2413, 0.4105], ["S", "2i", 0.1142, 0.4419, 0.0652], ["Br", "2i", 0.1852, 0.7439, 0.4267], ["Br", "2i", 0.3153, 0.8063, 0.1415], ["Br", "2i", 0.3904, 0.7618, 0.7425]], "relaxed_in": "r²SCAN+rVV10", "starting_structure": "a calculated one from the Alexandria database"}, "ground_state": {"method": "r²SCAN+rVV10", "program": "dft", "energy_above_hull_meV_per_atom": 48}, "notes_on_the_results": {"notes": ["By their coarse meshes of k-points, the list's energies can be several meV off.", "The magnetic order is undecided, since the lowest states are too close to rank with confidence. One of them has opposed spins and no net moment, and the values are for another.", "This is the lowest state found from 16 collinear starts. The list's distances and energies, per S, are from rougher runs with fewer k-points, on the structure relaxed from parallel spins. With the full k-points, and relaxed only where that promised a gain, the best other state lies 0.4 meV per S higher. The list leaves out further states, from +3.9 up.", "It isn't a half-metal: the minority spin has a gap of 0.07 eV, but the Fermi level lies 0.22 eV below it."]}}